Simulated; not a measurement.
{"formula": "La4O4Se3", "space_group": "Amm2", "property": "surface energy and band edges", "of": {"face": "(1 0 1)", "terminations": ["half a plane of Se, with Se at 0.71 Å and O at 0.87 Å beneath it as cut", "half a plane of Se, with O at 0.70 Å beneath it as cut"]}, "method": {"name": "r²SCAN on a slab", "program": "dft"}, "notes": ["The cut leaves half of one plane on each side, and a face that ends in a whole plane can have very different values.", "The slab's two sides differ, so its energy and stress are their means, and any pair of numbers is in the order of the terminations.", "The slab is bare and stoichiometric. A learned potential (PET-OMat) chose its cut.", "The remaining notes are on the crystal's structure and ground state.", "The gap in r²SCAN is typically 20 to 30% too narrow, by our tests."], "caution": "Some of these results are doubtful; see the notes after them.", "structure": {"cell": {"a": 8.57, "b": 4.107, "c": 13.242}, "sites": [["La", "2a", 0, 0, 0], ["La", "2b", 0.5, 0, 0.0174], ["La", "4c", 0.2368, 0, 0.6844], ["O", "2a", 0, 0, 0.5864], ["O", "2b", 0.5, 0, 0.6148], ["O", "4c", 0.2439, 0, 0.0892], ["Se", "2a", 0, 0, 0.3105], ["Se", "4c", 0.3549, 0, 0.3568]], "relaxed_in": "r²SCAN", "starting_structure": "a measured one from the Crystallography Open Database", "slab": {"atoms": 110, "thickness_A": 18.0, "surface_cell": {"a": 8.21, "b": 15.77, "gamma": 90.0}}}, "values": {"mean_surface_energy_J_per_m2": null, "ionisation_energy_eV": null, "electron_affinity_eV": null}, "ground_state": {"method": "r²SCAN", "program": "dft", "energy_above_hull_meV_per_atom": 0, "magnetic_order": "none"}, "notes_on_the_results": {"notes": ["As cut, the slab has an electric field inside, from a polar cut or from charge that passes between its sides, and it wasn't relaxed. Another termination of this face needn't have one. Such a field tilts a slab's levels, and makes its energy depend on its thickness. So its figures are unreliable, and none is given as a value.", "The cut breaks 6.2 La–O (2.39 to 2.44 Å), 6.2 La–Se (3.21 to 3.34 Å) and 3.1 Se–Se (2.49 to 3.10 Å) bonds per nm², for the two new faces together."], "on_the_method": {"known_error": "None applies, since it gives no value."}}, "run_times": {"this_property": ["The learned potential PET-OMat, first guess at the structure, which DFT may not use (11 atoms): 9 s on 4 vCPUs (Intel Xeon).", "The learned potential PET-OMat, screening and relaxations of candidate slabs, 4 runs (at most 128 atoms): from 69 s (1 face) to 2.8 min (13 faces) on 16 vCPUs, summing to 6.6 min.", "r²SCAN single point, 19 runs: from 27 s (33 atoms, 15 k-points, cell with vacuum) to 17 min (110 atoms, 28 k-points, cell with vacuum) on 16 vCPUs (AMD EPYC), summing to 47 min.", "r²SCAN single point, 10 runs: from 14 s (11 atoms, 45 k-points) to 60 s (55 atoms, 2 k-points, cell with vacuum) on 4 vCPUs (AMD EPYC), summing to 5.5 min.", "r²SCAN relaxation in a fixed cell, 4 runs (cell with vacuum): from 50 s (44 atoms, 8 k-points, 6 steps) to 2.2 min (66 atoms, 8 k-points, 9 steps) on 16 vCPUs (AMD EPYC), summing to 6.1 min.", "r²SCAN single point with band energies, 2 runs (cell with vacuum): 3.3 min (66 atoms, 10 k-points, bands at 21 k-points) and 4.1 min (88 atoms, 6 k-points, bands at 14 k-points) on 16 vCPUs (AMD EPYC).", "r²SCAN single point with band energies, 2 runs (11 atoms, bands at 1 k-point): 13 s (48 k-points) and 13 s (45 k-points) on 4 vCPUs (AMD EPYC).", "HSE06 single point with band energies (11 atoms, 48 k-points, bands at 2 k-points): 33 s on 16 vCPUs (AMD EPYC).", "HSE06 single point, 2 runs (cell with vacuum): 22 min (44 atoms, 3 k-points) and 27 min (55 atoms, 2 k-points) on 16 vCPUs (AMD EPYC).", "Together these used 31 vCPU-hours.", "These runs were for 7 cuts of its faces together."]}}